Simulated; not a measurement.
{"material": "amorphous Si₇₅H₂₅ at 1.947 g/cm³", "family": "covalent amorphous films", "design": {"base": "Si", "second": "H", "second_percent": 25, "third": null, "third_percent": 0, "fourth": null, "fourth_percent": 0, "packing": 88}, "nominal_atomic_percent": {"H": 25.0, "Si": 75.0}, "method": "One cell of this glass, which learned potentials quenched from the melt and DFT then relaxed. One cell's values scatter about the glass's. Springs hindered gas molecules from forming while it was hot, and where there is Si they also hinder any O from bonding to C or H. The density is an input. So fast a quench leaves far more dangling bonds than a real film has, and the composition may really crystallise or unmix. VASP then calculated the cells in r²SCAN+rVV10 at one k-point, without spin. A cell counts as relaxed if no force is over 0.15 eV/Å. A learned potential proposes how the ions follow a strain or a field, and directions in which it slides are pinned. That can leave one cell's modulus a fifth too high. The moduli are Voigt's averages, an upper bound. Neighbours are counted within 0.4 Å of the sum of their covalent radii but not across four-membered rings, and their means are over the atoms other than hydrogen. The mean bond length averages each kind of bond's median, and leaves out bonds to hydrogen. The formation energy is from the elements' crystals and molecules, whose runs had their own cutoff and k-meshes, with no correction. The electrons' responses are plain r²SCAN's. The spectrum is of independent electrons on a finer mesh, with the empty bands raised by HSE06's shift. The index is at 633 nm, from ε∞ in a finite field, with that spectrum's dispersion. A defect's absorption can pull a cell's index below √ε∞.", "check_against_measurements": {"summary": "Against measurements on deposited films, at their measured densities, this method's mean error, and its root-mean-square error in a change, were: Young's modulus 15% high and 31% (9 cases, and 4 with no value); index 31% high and 76% (10 cases, and 7 with no value); dielectric constant κ 4% low and 23% (13 cases, and 1 with no value). Over amorphous materials of all sorts, they were 1% high and 2% for 50 bond lengths, and 1% high and 13% for 53 coordination numbers. The index did no better than predicting no change. No formation energy or thermal conductivity was compared.", "properties": {"Young's modulus": {"bar": "missed, with an error in a change of 31%, against a bar of 22% and 143% for predicting no change", "least_change_taken_as_resolved": "37%"}, "dielectric constant κ": {"bar": "missed, with an error in a change of 23%, against a bar of 15% and 40% for predicting no change", "least_change_taken_as_resolved": "27%"}, "mean bond length": {"bar": "missed, with an error in a change of 2.7% among films, against a bar of 2% and 22% for predicting no change", "least_change_taken_as_resolved": "4%"}, "mean coordination number": {"bar": "missed, with an error in a change of 13% (15% among films), against a bar of 10% and 69% for predicting no change", "least_change_taken_as_resolved": "17%"}}, "failed": {"refractive index": "an error in a change of 76%, against a bar of 3.5% and 18% for predicting no change"}}, "caution": "Some of these results are doubtful; see the notes after them.", "atoms_in_the_cell": {"H": 30, "Si": 90}, "density_g_per_cm3": 1.947, "youngs_modulus_gpa": 72.486, "mean_coordination": 3.978, "mean_bond_length_angstrom": 2.364, "formation_energy_ev_per_atom": 0.208, "pressure_gpa": -1.15, "static_dielectric_constant": 11.685, "refractive_index": 3.549, "bulk_modulus_gpa": 43.183, "shear_modulus_gpa": 29.701, "electronic_dielectric_constant": 10.324, "hse06_gap_between_levels_at_gamma_ev": 0.796, "failures": [], "structure_from_the_learned_potential": {"cubic_cell_side_angstrom": 12.969, "positions_angstrom": {"H": [[8.549, 0.166, 12.237], [7.223, 1.083, 7.636], [7.353, 10.241, 4.229], [4.566, 2.84, 1.821], [6.325, 6.34, 1.005], [8.305, 10.382, 10.775], [5.764, 1.474, 12.858], [9.997, 11.779, 3.379], [12.406, 6.55, 3.906], [8.655, 3.486, 2.729], [2.384, 2.188, 1.365], [11.139, 9.294, 5.085], [5.004, 4.404, 4.708], [10.23, 6.159, 3.751], [5.932, 11.57, 10.46], [7.957, 10.616, 6.987], [9.241, 8.227, 5.036], [7.102, 2.907, 4.391], [8.254, 0.495, 9.879], [10.082, 11.169, 7.811], [6.058, 12.78, 6.544], [8.45, 8.996, 2.611], [10.007, 1.413, 5.152], [10.143, 11.484, 9.752], [9.402, 11.707, 0.529], [6.262, 1.357, 2.581], [10.903, 8.673, 7.332], [6.841, 12.134, 1.405], [9.302, 12.176, 5.782], [7.691, 9.105, 8.821]], "Si": [[6.168, 5.763, 7.671], [11.444, 11.446, 3.169], [0.666, 7.695, 7.677], [5.717, 11.168, 1.601], [7.385, 9.304, 7.376], [12.549, 4.26, 8.414], [4.754, 10.868, 11.06], [11.649, 0.814, 7.323], [7.169, 2.573, 7.601], [8.794, 3.551, 9.022], [5.218, 7.924, 3.233], [11.706, 9.894, 1.414], [5.205, 3.689, 8.284], [3.262, 7.189, 10.139], [2.734, 12.656, 7.162], [10.114, 2.876, 5.444], [12.144, 6.079, 7.048], [1.893, 1.128, 8.79], [10.506, 11.901, 6.605], [0.834, 7.115, 0.718], [1.722, 12.337, 2.593], [12.309, 2.558, 2.092], [10.013, 6.3, 2.283], [10.613, 8.287, 10.041], [7.32, 4.238, 0.043], [10.969, 4.932, 11.805], [10.803, 3.24, 0.424], [1.143, 7.072, 11.243], [7.724, 7.838, 12.71], [3.564, 7.228, 4.699], [5.849, 5.03, 1.631], [1.005, 10.524, 1.179], [11.933, 10.536, 5.332], [1.216, 11.575, 12.036], [8.034, 5.801, 9.236], [0.964, 9.566, 6.272], [6.465, 2.381, 11.897], [8.327, 1.194, 11.187], [3.949, 5.853, 0.624], [4.252, 8.13, 1.117], [1.259, 2.935, 7.508], [0.212, 1.782, 5.717], [4.623, 5.638, 11.342], [3.807, 12.657, 1.387], [2.673, 6.457, 8.01], [12.079, 3.366, 4.293], [6.991, 5.973, 11.439], [5.753, 9.529, 12.839], [1.92, 5.262, 1.616], [4.354, 10.603, 5.238], [10.271, 7.385, 7.826], [3.81, 1.548, 4.576], [12.799, 0.111, 9.248], [1.84, 0.271, 4.904], [2.142, 8.746, 1.963], [3.312, 12.645, 12.013], [12.588, 0.252, 2.012], [2.473, 9.252, 4.453], [0.094, 4.916, 10.684], [9.788, 10.396, 10.693], [2.135, 10.604, 8.111], [1.296, 3.13, 0.978], [5.974, 10.083, 3.681], [12.126, 1.487, 11.056], [0.583, 10.88, 9.849], [0.989, 2.906, 11.622], [2.945, 1.783, 10.794], [10.069, 7.203, 12.039], [3.647, 3.867, 5.038], [12.257, 12.794, 12.677], [12.916, 5.5, 4.828], [10.103, 2.724, 11.09], [3.894, 9.472, 9.289], [4.788, 1.514, 2.457], [8.164, 7.631, 2.074], [2.206, 5.407, 4.002], [10.589, 11.153, 12.781], [7.358, 5.731, 5.622], [4.683, 12.83, 5.963], [12.918, 8.568, 9.812], [9.118, 4.242, 1.526], [11.499, 7.555, 0.977], [6.759, 6.264, 3.394], [4.486, 7.226, 6.848], [7.892, 3.472, 5.526], [8.586, 7.622, 6.232], [5.081, 9.412, 7.218], [10.684, 2.95, 7.76], [4.755, 3.353, 10.569], [3.149, 4.22, 7.272]]}}, "structure_relaxed_by_dft": {"cubic_cell_side_angstrom": 12.969, "positions_angstrom": {"H": [[8.519, 0.082, 12.16], [7.262, 1.072, 7.612], [7.325, 10.215, 4.254], [4.523, 2.865, 1.749], [6.371, 6.376, 0.986], [8.289, 10.301, 10.817], [5.738, 1.47, 12.856], [9.996, 11.775, 3.374], [12.451, 6.587, 3.901], [8.652, 3.527, 2.736], [2.356, 2.131, 1.366], [11.138, 9.259, 5.079], [5.024, 4.399, 4.724], [10.298, 6.129, 3.749], [5.949, 11.597, 10.45], [7.989, 10.593, 7.018], [9.17, 8.272, 4.989], [7.113, 2.926, 4.314], [8.179, 0.503, 9.817], [10.046, 11.129, 7.82], [6.086, 12.771, 6.434], [8.507, 9.049, 2.635], [10.04, 1.398, 5.176], [10.061, 11.497, 9.739], [9.395, 11.676, 0.491], [6.269, 1.431, 2.559], [11.056, 8.811, 7.276], [6.861, 12.132, 1.43], [9.283, 12.192, 5.79], [7.63, 9.04, 8.817]], "Si": [[6.153, 5.76, 7.667], [11.441, 11.424, 3.176], [0.702, 7.693, 7.697], [5.72, 11.178, 1.613], [7.368, 9.286, 7.364], [12.528, 4.274, 8.429], [4.773, 10.884, 11.053], [11.637, 0.795, 7.351], [7.145, 2.554, 7.53], [8.731, 3.554, 9.015], [5.197, 7.907, 3.239], [11.713, 9.885, 1.412], [5.197, 3.655, 8.263], [3.28, 7.192, 10.156], [2.757, 12.67, 7.17], [10.111, 2.869, 5.476], [12.179, 6.09, 7.038], [1.899, 1.13, 8.798], [10.479, 11.881, 6.622], [0.862, 7.088, 0.748], [1.734, 12.354, 2.602], [12.278, 2.544, 2.102], [10.056, 6.318, 2.288], [10.614, 8.267, 9.982], [7.321, 4.235, 0.054], [10.929, 4.939, 11.779], [10.783, 3.261, 0.427], [1.167, 7.083, 11.271], [7.712, 7.825, 12.78], [3.548, 7.22, 4.706], [5.883, 5.082, 1.648], [1.018, 10.532, 1.189], [11.906, 10.519, 5.345], [1.228, 11.572, 12.048], [7.955, 5.784, 9.282], [0.946, 9.581, 6.297], [6.464, 2.377, 11.907], [8.296, 1.155, 11.151], [3.954, 5.842, 0.65], [4.247, 8.118, 1.118], [1.235, 2.94, 7.51], [0.188, 1.78, 5.726], [4.618, 5.62, 11.359], [3.824, 12.667, 1.394], [2.68, 6.461, 8.035], [12.057, 3.383, 4.307], [6.981, 5.971, 11.474], [5.747, 9.533, 12.85], [1.936, 5.22, 1.634], [4.321, 10.606, 5.224], [10.387, 7.519, 7.704], [3.805, 1.556, 4.542], [12.808, 0.107, 9.267], [1.835, 0.278, 4.911], [2.161, 8.756, 1.982], [3.326, 12.654, 12.017], [12.588, 0.242, 2.034], [2.444, 9.239, 4.489], [0.093, 4.938, 10.693], [9.772, 10.368, 10.661], [2.124, 10.624, 8.128], [1.277, 3.096, 0.991], [5.952, 10.07, 3.686], [12.132, 1.475, 11.072], [0.574, 10.876, 9.872], [0.981, 2.915, 11.625], [2.947, 1.787, 10.8], [10.089, 7.23, 12.023], [3.661, 3.861, 5.053], [12.262, 12.78, 12.684], [12.931, 5.512, 4.821], [10.1, 2.667, 11.145], [3.889, 9.475, 9.292], [4.789, 1.558, 2.417], [8.225, 7.665, 2.136], [2.215, 5.39, 4.009], [10.593, 11.128, 12.753], [7.386, 5.72, 5.641], [4.681, 12.843, 5.933], [12.935, 8.558, 9.834], [9.113, 4.286, 1.533], [11.535, 7.551, 0.965], [6.787, 6.307, 3.416], [4.477, 7.212, 6.849], [7.885, 3.456, 5.478], [8.601, 7.636, 6.218], [5.058, 9.415, 7.201], [10.665, 2.929, 7.812], [4.766, 3.354, 10.56], [3.136, 4.223, 7.29]]}}, "notes_on_the_results": {"known_limit": "A later test found that the cells of amorphous Si₇₅H₂₅ at 1.947 g/cm³ (a packing of 88) have partly unmixed. On average, Si is 96% of the atoms in a cell's richer half and 57% in the other, where a random mix would give about 81% and 69%. The means over the cells may therefore depend on their size, and needn't be a uniform film's. "}, "run_times": ["melt and quenches on learned NEPs in LAMMPS, and an anneal on PET-MAD-S 1.6, 6 runs (120 atoms): 5,504 to 5,695 s each on 4 vCPUs (AMD EPYC).", "r²SCAN+rVV10 relaxation in VASP, 6 runs (120 atoms): 281 to 620 s each on 16 vCPUs (AMD EPYC, Intel Xeon).", "r²SCAN response to a field in VASP, 4 runs (120 atoms): 769 to 1,935 s each on 16 vCPUs (AMD EPYC, Intel Xeon).", "r²SCAN+rVV10 force constants in VASP, 4 runs (120 atoms): 540 to 1,011 s each on 16 vCPUs (AMD EPYC).", "r²SCAN+rVV10 elastic constants in VASP, 6 runs (120 atoms): 478 to 1,326 s each on 16 vCPUs (AMD EPYC, Intel Xeon).", "HSE06 levels in VASP, 4 runs (120 atoms): 70 to 123 s each on 16 vCPUs (AMD EPYC).", "r²SCAN optical spectrum in VASP, 4 runs (120 atoms): 347 to 384 s each on 16 vCPUs (AMD EPYC, Intel Xeon)."]}